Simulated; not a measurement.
{"formula": "Cu2AuGe", "space_group": "Pnma", "property": "optical response and colour of a metal", "method": {"name": "r²SCAN", "program": "dft", "known_error": "In our tests on 21 metals, its reflectance near 633 nm missed the measured one by 4 percentage points in the median, but by 19 to 28 in copper, TiN and AuAl₂, and in an earlier test by 38 in VN."}, "notes": ["The spectrum is that of independent particles, without local fields or spin–orbit coupling. The free electrons' damping isn't calculated, but taken as 0.1 eV. The transitions between bands are smeared by 0.1 eV, and their lifetimes, which would smooth peaks and dips, are left out.", "A reflectance is a flat surface's at normal incidence, and the colour is that of its mirror reflection in daylight. They and ε are means over polarisations. The film is free-standing and has that mean ε, and the sunlight is AM1.5G. The sphere is far smaller than the wavelength, and a value for a range is a mean over photon energy.", "r²SCAN puts the filled d bands of Cu and Au too high, so any transitions from them begin too low, in a true metal by some tenths of an eV.", "The lowest plasmon is taken as the first energy at which ε₁ rises through zero with an ε₂ under 2, or under 5 if that zero is sharp. The strongest peak of energy loss can lie far higher. Over 8 eV ε₁ often grazes zero, so the plasmon can be many eV wide, and another zero could have counted. Its energy hasn't been tested against measurement."], "values": {"unscreened_plasma_energy_of_free_electrons_eV": 5.48, "least_unscreened_plasma_energy_over_polarisations_eV": 4.61, "polarisation_of_plasmon_and_onset": "along b", "lowest_plasmon_eV": 13.93, "interband_onset_eV": null, "reflectance_percent": {"450 nm": 60, "550 nm": 64, "633 nm": 67, "650 nm": 68}, "permittivity_at_633_nm": {"ε1": -12, "ε2": 21}, "interband_ε2": {"0.5 eV": 101, "0.75 eV": 68, "1 eV": 47, "1.25 eV": 37, "1.5 eV": 27, "2 eV": 20, "3 eV": 12, "5 eV": 6.4}, "plasmonic_quality_−ε1/ε2_at_633_nm": 0.58, "colour_CIELAB": {"L*": 84, "a*": 1, "b*": 4, "C*": 4}, "sunlight_absorbed_by_an_opaque_piece_percent": 30, "daylight_through_a_10_nm_film_percent": 22, "width_of_hyperbolic_range_eV": 0.0, "absorption_of_a_small_sphere_in_water_um2_per_um3": {"400 to 700 nm": 16, "700 to 1350 nm": 3.5}, "mean_interband_ε2_from_800_to_2500_nm": 53}, "structure": {"cell": {"a": 5.109, "b": 4.308, "c": 10.582}, "sites": [["Cu", "4c", 0.0371, 0.25, 0.0708], ["Cu", "4c", 0.1332, 0.25, 0.8192], ["Au", "4c", 0.0368, 0.25, 0.3267], ["Ge", "4c", 0.183, 0.25, 0.5783]], "relaxed_in": "r²SCAN", "starting_structure": "a calculated one from the Alexandria database"}, "ground_state": {"method": "r²SCAN", "program": "dft", "energy_above_hull_meV_per_atom": 104, "magnetic_order": "none"}, "notes_on_the_results": {"notes": ["The free electrons' plasma energy is 5.48 eV (4.6 along a, 6.5 along b and 5.1 along c). The plasmon is given for light polarised along b, where the crystal conducts best. With the transitions between bands, the lowest plasmon lies at 13.93 eV, where that polarisation's ε₁ rises through zero and ε₂, with the free electrons' part, is 1.4.", "For light polarised along b, the ε₂ of the transitions between bands is already over 1 at 0.3 eV, the lowest energy that is looked at, so no onset is given. A clear window, in which it stays under 1 just above the plasmon, is looked for only where the plasmon lies under 5 eV.", "At 633 nm, depending on the polarisation, it reflects 63% along a, 70% along b and 69% along c, a contrast of 7 points.", "The absorption of a small sphere of it in water has no strong, clear peak between 0.5 and 5 eV, but rises to 81 μm² per μm³ by 5 eV. The sphere's plasmon needs ε₁ near −3.5 and a small ε₂."]}, "run_times": {"this_property": ["r²SCAN single point with independent-particle optics (16 atoms, 252 k-points, 126-point k-mesh for the optics, 216 bands, k·p interpolation between the k-points): 4.6 min on 4 vCPUs (Intel Xeon)."]}}